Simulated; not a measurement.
{"formula": "KGe3As3", "space_group": "Pnma", "property": "lattice thermal conductivity", "of": {"temperature_K": 300}, "method": {"name": "the phonons' Boltzmann equation with three-phonon, four-phonon and isotope scattering, and wave-like tunnelling between branches, on forces from r²SCAN+rVV10", "program": "The DFT code, phono3py 4.13 and FourPhonon 1.3, with our own scripts for the force constants", "known_error": "In our test of r²SCAN near 300 K on 44 crystals that are bonded in three dimensions, it lay typically 13% above single crystals' measured values and 50% above polycrystals', and one in ten was off by a factor of 2."}, "notes": ["The crystal is taken as perfectly ordered, and any mixing of its elements on one kind of site, as in a solid solution, would usually lower the conductivity, and greatly if their masses differ widely.", "The conductivity is a mean over directions, for the perfect lattice as it is at 0 K, whether or not that survives to this temperature.", "The force constants were fitted to the forces in 50 randomly displaced supercells, with Born charges found by perturbation theory with r²SCAN.", "The strongest bonds set the cubic forces' share, which says little of a loosely held atom.", "The carriers' medians are weighted by the heat that each mode carries, and that of the free path needn't be the product of the other two. These medians follow whichever modes still carry the heat, so more scattering can raise them.", "The carriers' speed along a direction is only its part that way, and the figures that name no direction are of the mean.", "Branches are counted from the lowest at each wavevector.", "The phonons' mesh has 195 wavevectors, and a listed mode's share of the heat is that of all its equivalent wavevectors together. The modes nearest Γ also stand for the longer waves that the mesh misses, so their shares, and those of the lowest frequencies, depend on the mesh.", "Tunnelling between branches is in the conductivity, and is left out of the shares of the heat and of the medians.", "An element's sites are numbered in the order in which the structure lists them.", "Wavevectors q are in the reciprocal axes of the conventional cell."], "caution": "The crystal's structure or ground state is in some doubt; see the notes after the results.", "structure": {"cell": {"a": 9.875, "b": 3.817, "c": 18.816}, "sites": [["K", "4c", 0.2367, 0.25, 0.0467], ["Ge", "4c", 0.0075, 0.25, 0.6305], ["Ge", "4c", 0.3267, 0.25, 0.3451], ["Ge", "4c", 0.3984, 0.25, 0.7457], ["As", "4c", 0.0231, 0.25, 0.8688], ["As", "4c", 0.1286, 0.25, 0.4203], ["As", "4c", 0.256, 0.25, 0.2221]], "relaxed_in": "r²SCAN+rVV10", "starting_structure": "a calculated one from the Materials Project"}, "values": {"conductivity_W_per_m_K": 2.4, "conductivity_by_axis_W_per_m_K": {"a": 1.3, "b": 5.5, "c": 0.42}, "isotopically_pure_conductivity_W_per_m_K": 2.5, "conductivity_in_100_nm_grains_W_per_m_K": 1.8, "conductivity_by_axis_within_one_100_nm_grain_W_per_m_K": {"a": 0.91, "b": 4.2, "c": 0.33}, "frequency_below_which_heat_is_carried_in_100_nm_grains_cm-1": {"50%": 55, "90%": 119}, "percent_of_heat_by_the_lowest_three_branches_in_100_nm_grains": 30, "lattice_thermal_diffusivity_mm2_per_s": 1.6, "isochoric_heat_capacity_MJ_per_m3_K": 1.54, "heat_carriers": {"median_free_path_nm": 22, "median_speed_km_per_s": 1.7, "median_lifetime_ps": 11, "percent_of_heat_capacity_that_carries_half_the_heat": 1.8}, "heat_carriers_along_the_best_direction": {"median_speed_km_per_s": 1.7, "median_lifetime_ps": 11, "percent_of_heat_capacity_that_carries_half_the_heat": 1.8}, "heat_carriers_along_the_worst_direction": {"median_speed_km_per_s": 0.72, "median_lifetime_ps": 15, "percent_of_heat_capacity_that_carries_half_the_heat": 0.32}, "frequency_below_which_heat_is_carried_cm-1": {"50%": 45, "90%": 109}, "percent_of_heat_by_frequency_cm-1": {"0 to 20": 17, "20 to 40": 25, "40 to 60": 22, "60 to 80": 10, "80 to 100": 11, "100 to 120": 7, "120 to 140": 3, "over 140": 4}, "percent_of_heat_by_branch": {"1": 13, "2": 15, "3": 9, "4": 4, "5": 14, "6": 5, "7 to 84": 41}, "modes_that_carry_the_most_heat": [{"branch": 5, "at": "q = (0, 1/13, 0)", "equivalent_wavevectors": 2, "frequency_cm-1": 31, "speed_km_per_s": 4.4, "lifetime_ps": 45, "percent_of_heat": 4.5}, {"branch": 5, "at": "q = (0, 1/13, 1/3)", "equivalent_wavevectors": 4, "frequency_cm-1": 34, "speed_km_per_s": 4.0, "lifetime_ps": 21, "percent_of_heat": 2.8}, {"branch": 5, "at": "q = (1/5, 1/13, 1/3)", "equivalent_wavevectors": 8, "frequency_cm-1": 41, "speed_km_per_s": 3.4, "lifetime_ps": 13, "percent_of_heat": 2.2}, {"branch": 2, "at": "q = (0, 1/13, 0)", "equivalent_wavevectors": 2, "frequency_cm-1": 18, "speed_km_per_s": 2.8, "lifetime_ps": 47, "percent_of_heat": 1.9}, {"branch": 2, "at": "q = (0, 1/13, 1/3)", "equivalent_wavevectors": 4, "frequency_cm-1": 19, "speed_km_per_s": 2.5, "lifetime_ps": 34, "percent_of_heat": 1.8}, {"branch": 5, "at": "q = (1/5, 1/13, 0)", "equivalent_wavevectors": 4, "frequency_cm-1": 40, "speed_km_per_s": 3.7, "lifetime_ps": 15, "percent_of_heat": 1.7}, {"branch": 3, "at": "q = (1/5, 0, 0)", "equivalent_wavevectors": 2, "frequency_cm-1": 19, "speed_km_per_s": 2.8, "lifetime_ps": 42, "percent_of_heat": 1.7}, {"branch": 2, "at": "q = (1/5, 1/13, 1/3)", "equivalent_wavevectors": 8, "frequency_cm-1": 20, "speed_km_per_s": 1.8, "lifetime_ps": 30, "percent_of_heat": 1.6}], "heat_capacity_weighted_anharmonic_linewidth_percent_of_frequency": 1.3, "cubic_forces_at_classical_thermal_displacements_percent_of_harmonic": 16, "four_phonon_percent_of_heat_carrying_phonons_scattering": 10, "tunnelling_percent_of_conductivity": 4}, "ground_state": {"method": "r²SCAN+rVV10", "program": "dft", "energy_above_hull_meV_per_atom": 13, "magnetic_order": "none"}, "notes_on_the_results": {"notes": ["The conductivity would be 13% higher without four-phonon scattering, and 5% lower in the relaxation-time approximation.", "Our own correction for the longest sound waves, which phono3py's mesh samples poorly, gives 11% of the conductivity.", "The grains' walls are taken to scatter every phonon. The conductivity in grains includes 0.10 W/(m K) of tunnelling, which was calculated again with the walls' scattering added to the modes' widths. The values by axis within one grain include tunnelling.", "Tunnelling isn't calculated again for the mean values without four-phonon scattering and with one isotope of each element, but is held at 0.10 W/(m K).", "By the fitted force constants, the lowest optical mode at Γ is 18 cm⁻¹, moving the atoms mostly along a, with 48% of its kinetic energy on As (18% on As3 and 17% on As1) and 47% on Ge (17% on Ge3 and 17% on Ge2); and the lowest mode of the waves that double the cell, at q = (0, 0, 1/2), is 9 cm⁻¹, moving the atoms mostly along a, with 47% of its kinetic energy on As (16% on As1 and 16% on As2) and 45% on Ge (15% on Ge2 and 15% on Ge1). Under 40 cm⁻¹ the fit can be off by tens of cm⁻¹, and can hide a weak instability. A mode can be low because its atoms are heavy, so these shares needn't show which atom is held most loosely.", "A separate calculation of its harmonic spectrum, by frozen waves, found no imaginary mode at its own wavevectors.", "The remaining notes are on the crystal's structure and ground state.", "The crystal lies 13 meV per atom above another structure of this formula, one built by analogy with a form of KSi₃As₃, in space group Pbam.", "At its size, the gap in r²SCAN+rVV10 is typically 20 to 40% too narrow, by our tests, and can be under half the real one."]}, "run_times": {"this_property": ["Drawing of randomly displaced supercells: 2 s on 4 vCPUs (Intel Xeon).", "r²SCAN+rVV10 single point, 40 runs: from 43 s (84 atoms, 4 k-points) to 7.8 min (140 atoms, 2 k-points) on 4 vCPUs, summing to 76 min.", "r²SCAN+rVV10 single point, 4 runs: from 3 s (140 atoms, 2 k-points) to 6 s (140 atoms, 12 k-points) on one H100 GPU, summing to 19 s.", "r²SCAN+rVV10 single point, 10 runs: from 38 s (140 atoms, 2 k-points) to 84 s (140 atoms, 4 k-points) on 16 vCPUs, summing to 11 min.", "r²SCAN DFPT permittivity and Born charges with their ground state (28 atoms, 32 k-points, 216-point k-mesh for the density and further k-points of its own for the field's response): 14 s on one H100 GPU.", "phono3py and FourPhonon, phonon Boltzmann transport with three-phonon scattering and randomly sampled four-phonon processes, after a fit of force constants to given forces (28 atoms, 195 three-phonon q-points): 6.9 min on 16 vCPUs (AMD EPYC).", "Together these used 9.8 vCPU-hours and 32 s of an H100."]}}